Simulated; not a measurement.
{"film": "Ru", "face": "Ru(0001)", "precursor": "RuF5", "co_reactants": ["B2H6"], "about": "A calculated cycle of thermal atomic layer deposition (ALD), in growth on one face of the film itself, so it says nothing of nucleation on another material. Its values are calculated, and use a measurement only where they say so. The precursor and the process may never have been tried, and volatility wasn't calculated. * marks an adsorbed species, (g) a gas and (s) a solid. Formulas show which atoms are joined, and no multiple bonds.", "caveat": "In rev-vdW-DF2's tests of this slab with Cl, CO and an adatom, a finer k-mesh than the energies' moved an energy of adsorption by up to 0.01 eV (0.5%), a wider cell (where the site was the same) by 0.01 eV (0.6%), and more held layers by 0.07 eV (3.3%), where the percentages are of those energies' mean size.", "series": ["Thermal ALD on Ru(0001) with B2H6, in which the metal's precursor changes", "Thermal ALD on Ru(0001) from RuF5, in which the co-reactant changes", "Thermal ALD from RuF5 and B2H6, in which the film or its face changes"], "conditions": "RuF5 at 10 Pa for 2 s, then B2H6 at 100 Pa for 10 s, each followed by 5 s in vacuum. Single RuF5 units are in equilibrium with larger molecules, which are taken to land as such units with no barrier. Single BH3 units are in equilibrium with larger molecules, which are taken to land as such units with no barrier.", "method": {"slab": "The slab was cut from the crystal at rev-vdW-DF2's lattice (a = 2.711, c = 4.276 Å), and is 6.4 Å thick, with its lowest 50% of atoms held.", "dft": "Plane-wave PAW DFT in our DFT code. Each adsorbed fragment and each step was calculated alone on a slab about 11 to 14 Å wide. Learned potentials proposed poses and paths, and rev-vdW-DF2 gave the structures and the adsorbates' harmonic vibrations. r²SCAN+rVV10, optB88-vdW and RPBE are single points on those. optB88-vdW is close kin to rev-vdW-DF2, so their agreement shows little. RPBE has no dispersion, and can leave a molecule unbound on those structures, which acts as a false barrier to its landing, so its kinetics means little for bulky precursors.", "network": "The steps were listed by rule: the loss of each ligand, the scissions of small fragments, chosen transfers of H and of ligands, and the ways to volatile products. A step outside that list may be faster. A metal complex or silane that any of our cycles doses is taken only in the pose in which it lands, even where a step makes it on the face. Some have a form that is lower by 0.2 to about 2 eV, so such a step can be far too slow.", "rates": "Harmonic transition-state theory, on the adsorbates' own modes less a saddle's lowest, with those under 50 cm⁻¹ raised to that, and ideal gases with their full entropy. There's no tunnelling, and equivalent paths count once. Diffusion and a molecule's landing in its adsorbed state are assumed to have no barrier. An atom joins or leaves a solid, with no barrier, as a bare adatom. On a flat face a lone one usually lies well above the solid, so the last ligand may leave more easily at a real step or island. A metal atom can also do so with one of the face's O, as at a kink, and in a further run with one halogen. Either can give etching, which may or may not be real. Where DFT's layers of a compound film's own elements, or of Al or Zn, gather into islands, atoms also pass straight between those and the solids, which can speed etching as well as growth, though a step's values are a lone adatom's. Other atoms first have to leave theirs.", "simulation": "Our own mean-field rate equations, with 15 sites a nm² and nothing fitted to measurements, ran from the clean face for up to 100 cycles. Residues can go on building up for thousands, so even a growth that isn't marked as still changing may later fall, or stop. By-products never return, one with a metal, Si or B but no C or H leaves no faster than its vapour pressure in that functional allows (where it isn't also a reactant, and the calculated solids and 100 Pa of O2 can make it up; RPBE's is often many powers of ten above the others', and can give false etching), and the face keeps its structure. In a cycle, residues stay on top and block the face, and a solid that their chemical potentials favour is only noted. The precursor was also run by itself, on the steps that all its cycles on this face share, and once more with its metal's carbides, nitrides, oxides and phosphides free to grow and one atomic layer of the film within reach. Any carbon of its own can also become graphite, with no barrier, in a third such run, and in no other. In those three its own O, and its N except on a nitride, are crowded as its other fragments are. No other solid has a surface of its own, so the model can miss the growth of an oxide that ends a real window. The cycles ended sooner only where they repeated exactly, or were very slow to integrate. Any others are marked as still changing if their deposit varied by over 5% plus 0.005 atoms a nm² in the last 30, unless they swing. A swing's mean can depend on the time steps. Si or B that nothing takes up stays adsorbed, so its dose limits itself by assumption. Bare foreign adatoms that are under 1e-20 a site name no solid, unless the face also holds islands of them, or bare carbon chains. A gas whose solids weren't calculated is assumed to have another halide's vapour pressure: RuF3 takes RhF3's and RuF4 takes RhF4's. In rev-vdW-DF2 at 300 °C, 37 pairs of one metal's like chlorides, bromides and iodides, of which at least one was under 100 Pa, differed by a mean 0.8 powers of ten (6% of the free energy of vaporisation), and Mo's and Rh's fluorides by up to 4.", "crowding": "A fragment's binding weakens as in DFT's layers of it, or of one with the same two or more atoms other than H, and steeply beyond the densest, which a small cell can make too sharp for a large ligand. Any other, and NH3, is raised by the layer's spreading pressure times its van der Waals footprint, and if it's volatile by at most its binding. Any attraction in DFT's layers is left out, unless single atoms gather into islands. A gas with a calculated vapour pressure counts as volatile above 1e-4 Pa, a sharp switch that can itself start or stop the growth. Only this cycle's own layers lend their curves, so another cycle on this face may crowd the same fragment differently. A molecule that may lie on top of the layer takes almost no room, so one that evaporates slowly can pile up past a layer. A metal complex's saddle is raised as its reactants are, and any other by the mean of its two sides. There are no hydrogen bonds between unlike species, so NH3 and H2O are hindered too much. In 5678 of our rev-vdW-DF2 calculations of a fragment or a saddle in a layer of another, made after this rule was chosen, the mean rise was 0.52 eV, and 0.80 eV by this rule, whose mean error was 0.50 eV (77% of the rises' mean size). 40% of those layers were of O, CO, Cl or F, and 75% on pure metals. A full layer can jam, since a step's products need their whole size in it, which can give a false lack of growth. Growth can be very sensitive to those sizes: making one residue 7% smaller cut one cycle's a hundredfold, and giving fragments that differ only in H their own sizes, in place of one, moved some onsets by over 200 K, in several functionals alike. The model also assumes that H crowds only H, that bare metal atoms crowd only each other, that a co-reactant's own O, N, halogen, Si, B, Al or Zn species crowd only each other (but for O beside a halide or oxide precursor), and that all the rest crowd each other. In DFT's layers those groups do crowd each other. The assumption stands in for a real layer's defects and for reactions on top of it, so the groups' amounts can add up to more than a real face holds. One further run has a single group. B with one or two H or halogens and no layer of its own is assumed to be crowded as B is, since by its footprint a full layer of B could never leave."}, "checks_against_measurements": ["This model missed our pass mark against published processes (70% of each outcome right, and temperatures within 50 K, better than guessing their median and 75% in order). So did an earlier version, whose cases guided its changes. It ran at its own doses, on flat faces, and is fitted to no case, but wasn't built blind to any. Growth counted, self-limited or not, at any temperature that the paper tried, unless one foreign solid stayed favoured. The figures are rev-vdW-DF2's. Its new cases are too few for a pass. Of 6 processes that grew the metal, it grew it in 3, but all of those are just old cases with one more dose. In 6 that grew an oxide or a nitride, it grew no metal, but nothing else either. For 7 precursors, its temperatures of decomposition were a mean 219 K from the published ones (42% of the absolute temperature; +162 K with its sign), or 120 K (23%; +40 K) if their carbon can become graphite, against 85 K for guessing their median. Many of the published ones are only upper bounds, and one is disputed. On the old cases, which are no test of the changes, it grew the metal in 19 of the 24 that did (RPBE in 4, and rev-vdW-DF2 in 2 if every adsorbate crowds every other), and wrongly in 3 of the 11 that didn't. It was off by 78 K (16%; +58 K) in 18 lowest reported temperatures of growth, against 47 K for guessing, and by 267 K (50%; +255 K) in 8 of decomposition, or 126 K (24%; +37 K) with graphite, against 86 K. Temperatures outside 50 to 650 °C count as those ends, and without graphite 9 of the 15 precursors didn't decompose below 650 °C. Most of the processes that grew the metal burn the ligands of Ru, Rh or Ir, and none confirms the model's growth from a chloride, or of a silicide or an aluminide.", "Against the tabulated enthalpies of 26 whole reactions of 12 precursors (halides, carbonyls and RuO₄), for each molecule of precursor, the mean absolute error was 1.57 eV (47% of the mean size) in rev-vdW-DF2, 1.59 (47%) in r²SCAN+rVV10, 1.94 (57%) in optB88-vdW and 1.76 (52%) in RPBE. Every one was too far uphill in every method, so the methods' spread doesn't show this error. VASP repeated three of them in all but RPBE, and was a further 0.05 to 0.36 eV uphill (2% to 13% of the error). In rev-vdW-DF2, 93 differences between them of over 0.3 eV (5.1 on average) were 15% off, and 95% had the right sign. So rev-vdW-DF2 missed our pass mark (0.5 eV and 15%). For 3 that burn two precursors' ligands, the mean absolute error was 5.53 eV (8.9% of the mean size) in rev-vdW-DF2, 4.46 (7.1%) in r²SCAN+rVV10, 5.67 (9.1%) in optB88-vdW and 4.88 (7.8%) in RPBE. So rev-vdW-DF2 missed our pass mark (the same).", "Against 15 barriers of small molecules on Ru, Rh, Ir and NiAl, derived from measurements (three are those of functionals that match molecular beams, one of them RPBE), the mean absolute error was 0.41 eV (46% of the mean size) in rev-vdW-DF2, 0.50 (55%) in r²SCAN+rVV10, 0.35 (39%) in optB88-vdW and 0.16 (18%) in RPBE. On average rev-vdW-DF2 put the 7 from the gas 0.56 eV (77%) too low, the 5 splittings on the surface 0.29 eV (31%) too low and the 3 recombinations 0.28 eV (22%) too high. In rev-vdW-DF2, 29 differences between them of over 0.2 eV (0.87 on average) were 58% off, and 86% had the right sign. So rev-vdW-DF2 missed our pass mark (0.2 eV and 25%, with differences under 50% off and 85% right in sign). RPBE met it. Trends between faces are barely tested. No measured case had a halogen, a precursor or a large ligand, or was on Mo or a silicide.", "Against 9 binding energies of H, O and small molecules on Ru, Rh and Ir, derived from measurements, the mean absolute error was 0.33 eV (29% of the mean size) in rev-vdW-DF2, 0.49 (43%) in r²SCAN+rVV10, 0.33 (29%) in optB88-vdW and 0.29 (25%) in RPBE. In rev-vdW-DF2, all of them were too strong. RPBE's error is mostly that of NH₃ and two alkanes, which it binds too weakly or not at all. In rev-vdW-DF2, 7 differences between them of over 0.2 eV (0.61 on average) were 25% off, and 100% had the right sign. So rev-vdW-DF2 missed our pass mark (0.2 eV and 25%, with differences under 50% off and 85% right in sign). Trends between faces are barely tested. No measured case had a halogen, a precursor or a large ligand, or was on Mo or a compound."], "this_network": {"fragments": 21, "steps": {"with a saddle": 23, "with an estimated top": 1, "dropped, since a fragment of theirs falls apart by itself": 3}, "layers": 4}, "how_steps_are_given": "All are for the bare face, and count from reactants that lie apart, so crowding changes them. A rate is the constant times each reactant's coverage, and a landing's is for one site at its dose's pressure. The lists of fastest steps rank only scissions, chosen transfers and desorption, and not additions or most other reverse steps, which may be faster.", "cycle": {"simulation": "rev-vdW-DF2's at 275 °C", "outcome": "self-limited growth", "its last cycle's balance for each Ru atom, to two figures, without traces but with side reactions, which an endless supply of gas can make huge": "6.2 [RuF5]2(g) + 1.9 RuF5(g) + 2.9 B2H6(g) + 0.26 BH3(g) → Ru(s) + 13 RuF4(g) + 6 BF3(g) + 0.08 BH2F(g) + 8.9 H2(g) + 0.18 HF(g)", "doubt": "On a real face they may stay, or react in another way.", "route": "One closed route along that cycle's net flows, for one unit of Ru. Others run beside it, so its net reaction needn't be the balance.", "net": {"reaction": "1/2 [RuF5]2(g) + 5/6 B2H6(g) → Ru(s) + 5/3 BF3(g) + 5/2 H2(g)", "electronic energy, and free energy at 200, 300 and 400 °C with each gas at 1 bar, in eV": {"rev-vdW-DF2": [-8.69, -10.64, -10.99, -11.34], "r²SCAN+rVV10": [-8.32, -10.27, -10.62, -10.97], "optB88-vdW": [-8.5, -10.45, -10.8, -11.15], "RPBE": [-8.25, -10.2, -10.55, -10.9]}, "by_other_methods": {"about": "Enthalpy at 298 K, partly from measurement. The gases and the solid's free atoms are in each method, in Gaussians, with rev-vdW-DF2's vibrations. It has no spin–orbit coupling, whose lowering of a heavy atom would put deposition further downhill. No rate or simulation uses it. Against the tabulated enthalpies of 12 reductions of gaseous halides and oxides by H₂, the mean absolute error was 0.46 eV (20% of the mean size) in ωB97M-V, 0.55 (23%) in ωB97M(2) and 0.35 (15%) in CCSD(T). So ωB97M-V missed our pass mark (0.5 eV and 15%). On the 26 reactions by which the slabs' methods were checked, the mean absolute error was 0.72 eV (21% of the mean size) in ωB97M-V, 0.85 (25%) in ωB97M(2) and 0.32 (9.4%) in CCSD(T). On the 3 that burn ligands, the mean absolute error was 1.68 eV (2.7% of the mean size) in ωB97M-V, 1.68 (2.7%) in ωB97M(2) and 0.32 (2.1%) in CCSD(T) (on the 1 that gave a value). No scored case had Rh or Ir.", "enthalpy_at_25_°C_eV": {"ωB97M-V": -10.47, "ωB97M(2)": -10.06}}}, "doses": [{"dose": "RuF5", "sum": "1/2 [RuF5]2(g) + 5/3 B* → Ru(s) + 5/3 BF3(g)", "steps": [{"step": "[RuF5]2(g) → 2 RuF5*", "times": "1/2", "rev-vdW-DF2": [-7.02, 0.0, 3.6, 3.3, 1.7], "r²SCAN+rVV10": [-7.65, 0.0, 3.6, 3.6, 3.3], "optB88-vdW": [-7.11, 0.0, 3.6, 3.4, 2.2], "RPBE": [-4.4, 0.0, 0.9, -1.3, -2.8]}, {"step": "RuF5* → RuF4* + F*", "rev-vdW-DF2": [-0.36, 0.29, 10.3, 10.8, 11.2], "r²SCAN+rVV10": [-0.39, 0.39, 9.1, 9.9, 10.4], "optB88-vdW": [-0.43, 0.28, 10.4, 10.9, 11.2], "RPBE": [-0.24, 0.26, 10.6, 11.0, 11.4], "bonds_at_the_saddle": "Ru–F 2.68 Å", "log10_prefactor": 13.3}, {"step": "RuF4* → RuF3* + F*", "rev-vdW-DF2": [-0.51, 0.17, 10.8, 11.1, 11.4], "r²SCAN+rVV10": [-0.37, 0.31, 9.4, 9.9, 10.3], "optB88-vdW": [-0.41, 0.25, 10.0, 10.4, 10.8], "RPBE": [-0.64, 0.02, 12.4, 12.4, 12.5], "bonds_at_the_saddle": "Ru–F 2.14 Å", "log10_prefactor": 12.6}, {"step": "RuF3* → RuF2* + F*", "rev-vdW-DF2": [0.01, 0.43, 8.9, 9.7, 10.3], "r²SCAN+rVV10": [0.03, 0.49, 8.4, 9.3, 9.9], "optB88-vdW": [0.03, 0.44, 8.9, 9.7, 10.2], "RPBE": [-0.04, 0.34, 10.0, 10.6, 11.0], "bonds_at_the_saddle": "Ru–F 2.99 Å", "log10_prefactor": 13.6}, {"step": "RuF2* → RuF* + F*", "rev-vdW-DF2": [-0.41, 0.16, 11.4, 11.7, 11.9], "r²SCAN+rVV10": [-0.42, 0.18, 11.1, 11.5, 11.7], "optB88-vdW": [-0.41, 0.15, 11.5, 11.7, 11.9], "RPBE": [-0.38, 0.15, 11.5, 11.8, 12.0], "bonds_at_the_saddle": "Ru–F 2.54 Å", "log10_prefactor": 13.1}, {"step": "RuF* → Ru* + F*", "rev-vdW-DF2": [0.7, 1.0, 4.5], "r²SCAN+rVV10": [0.65, 1.5, 3.4, 4.8], "optB88-vdW": [0.68, 1.3, 3.3, 4.7], "RPBE": [0.92, 1.28, -0.8, 1.6, 3.2], "bonds_at_the_saddle": "Ru–F 2.66 Å", "log10_prefactor": 12.9}, {"step": "B* + F* → BF*", "times": "5/3", "rev-vdW-DF2": [-1.33, 0.65, 5.8, 7.0, 7.9], "r²SCAN+rVV10": [-1.19, 0.77, 4.6, 6.0, 7.0], "optB88-vdW": [-1.33, 0.66, 5.8, 7.0, 7.9], "RPBE": [-1.51, 0.58, 6.6, 7.6, 8.4], "bonds_at_the_saddle": "B–F 2.22 Å", "log10_prefactor": 12.8}, {"step": "BF* + F* → BF2*", "times": "5/3", "rev-vdW-DF2": [-0.15, 0.56, 6.9, 8.0, 8.7], "r²SCAN+rVV10": [-0.1, 0.64, 6.1, 7.3, 8.1], "optB88-vdW": [-0.19, 0.55, 7.1, 8.1, 8.8], "RPBE": [-0.24, 0.53, 7.3, 8.3, 9.0], "bonds_at_the_saddle": "F–B 2.12 Å", "log10_prefactor": 12.9}, {"step": "BF2* + F* → BF3*", "times": "5/3", "rev-vdW-DF2": [-0.52, 0.16, 10.4, 10.7, 10.9], "r²SCAN+rVV10": [-0.38, 0.19, 10.1, 10.5, 10.7], "optB88-vdW": [-0.56, 0.14, 10.5, 10.8, 11.0], "RPBE": [-0.88, 0.17, 10.3, 10.6, 10.8], "bonds_at_the_saddle": "B–F 2.25 Å", "log10_prefactor": 12.1}, {"step": "BF3* → BF3(g)", "times": "5/3", "rev-vdW-DF2": [0.2, 0.2, 12.9, 13.0, 13.1], "r²SCAN+rVV10": [0.32, 0.32, 11.6, 12.0, 12.2], "optB88-vdW": [0.27, 0.27, 12.1, 12.4, 12.6], "RPBE": [-0.11, 0.0, 13.0, 13.1, 13.1], "log10_prefactor": 14.8}, {"step": "Ru* → Ru(s)", "reaction_energy_eV": {"rev-vdW-DF2": -1.34, "r²SCAN+rVV10": -1.37, "optB88-vdW": -1.26, "RPBE": -1.24}}]}, {"dose": "B2H6", "sum": "5/6 B2H6(g) → 5/2 H2(g) + 5/3 B*", "steps": [{"step": "B2H6(g) → 2 BH3*", "times": "5/6", "rev-vdW-DF2": [-3.96, 0.0, 5.2, 5.1, 5.1], "r²SCAN+rVV10": [-4.52, 0.0, 5.2, 5.1, 5.1], "optB88-vdW": [-3.59, 0.0, 5.2, 5.1, 5.1], "RPBE": [-2.8, 0.0, 5.2, 5.1, 5.1]}, {"step": "BH3* → BH2* + H*", "times": "5/3", "rev-vdW-DF2": [0.08, 0.31, 11.0, 11.5, 11.8], "r²SCAN+rVV10": [0.05, 0.28, 11.2, 11.7, 12.0], "optB88-vdW": [0.11, 0.32, 10.8, 11.3, 11.7], "RPBE": [0.12, 0.33, 10.7, 11.2, 11.6], "bonds_at_the_saddle": "B–H 2.18 Å", "log10_prefactor": 14.1}, {"step": "BH2* → BH* + H*", "times": "5/3", "rev-vdW-DF2": [-0.04, 0.19, 12.2, 12.5, 12.8], "r²SCAN+rVV10": [-0.01, 0.23, 11.8, 12.2, 12.5], "optB88-vdW": [-0.07, 0.14, 12.7, 12.9, 13.1], "RPBE": [-0.07, 0.12, 12.9, 13.1, 13.1], "bonds_at_the_saddle": "B–H 2.13 Å", "log10_prefactor": 14.2}, {"step": "BH* → B* + H*", "times": "5/3", "rev-vdW-DF2": [-0.09, 0.29, 10.3, 10.7, 11.1], "r²SCAN+rVV10": [-0.19, 0.2, 11.2, 11.5, 11.7], "optB88-vdW": [0.0, 0.36, 9.5, 10.1, 10.5], "RPBE": [0.02, 0.38, 9.3, 9.9, 10.4], "bonds_at_the_saddle": "B–H 1.97 Å", "log10_prefactor": 13.3}, {"step": "2 H* → H2*, with no saddle by assumption", "times": "5/2", "note": "Many starts of H2* fell apart as they relaxed on the learned potential PET-MAD, so the simulation lets it split and rejoin with no saddle, beside any path that has one. DFT didn't test that.", "reaction_energy_eV": {"rev-vdW-DF2": 0.71, "r²SCAN+rVV10": 0.77, "optB88-vdW": 0.67, "RPBE": 0.66}}, {"step": "H2* → H2(g)", "times": "5/2", "rev-vdW-DF2": [0.52, 0.52, 9.1, 9.9, 10.5], "r²SCAN+rVV10": [0.69, 0.69, 7.3, 8.5, 9.3], "optB88-vdW": [0.44, 0.44, 9.9, 10.6, 11.1], "RPBE": [0.28, 0.28, 11.6, 12.0, 12.3], "log10_prefactor": 14.5}]}]}, "competing_reactions": {"fastest_steps_of_each_reactant_and_ligand": {"RuF5*": [{"step": "RuF5* → RuF4* + F*", "values": "as above"}, {"step": "RuF5* + BH2* → RuF4* + BH2F*", "note": "In DFT further bonds parted beyond its top.", "rev-vdW-DF2": [-1.29, 0.4, 8.2, 9.0, 9.5], "r²SCAN+rVV10": [-1.27, 0.46, 7.6, 8.4, 9.1], "optB88-vdW": [-1.33, 0.39, 8.3, 9.0, 9.6], "RPBE": [-1.34, 0.46, 7.6, 8.5, 9.1], "bonds_at_the_saddle": "Ru–F 2.06 Å, F–B 2.06 Å", "log10_prefactor": 12.5}, {"step": "RuF5* + B* → RuF4* + BF*", "note": "In DFT further bonds parted beyond its top.", "rev-vdW-DF2": [-1.69, 0.66, 5.7, 6.9, 7.8], "r²SCAN+rVV10": [-1.57, 0.79, 4.4, 5.8, 6.8], "optB88-vdW": [-1.76, 0.67, 5.6, 6.8, 7.7], "RPBE": [-1.75, 0.68, 5.5, 6.7, 7.6], "bonds_at_the_saddle": "Ru–F 2.05 Å, F–B 2.03 Å", "log10_prefactor": 12.7}, {"step": "RuF5* → RuF5(g)", "rev-vdW-DF2": [4.43, 4.43, -28.2, -20.2, -14.5], "r²SCAN+rVV10": [4.91, 4.91, -33.4, -24.4, -18.1], "optB88-vdW": [4.51, 4.51, -29.1, -20.9, -15.2], "RPBE": [2.82, 2.82, -11.1, -6.0, -2.5], "log10_prefactor": 18.8}], "BH3*": [{"step": "BH3* → BH2* + H*", "values": "as above"}, {"step": "BH3* + F* → BH2* + HF*", "rev-vdW-DF2": [0.87, 1.08, 2.5, 4.4, 5.7], "r²SCAN+rVV10": [1.0, 1.21, 1.1, 3.2, 4.7], "optB88-vdW": [0.9, 1.13, 2.0, 3.9, 5.3], "RPBE": [0.69, 1.05, 2.9, 4.7, 6.0], "bonds_at_the_saddle": "B–H 1.69 Å, H–F 1.27 Å", "log10_prefactor": 13.9}, {"step": "BH3* → BH3(g)", "rev-vdW-DF2": [3.0, 3.0, -15.0, -9.5, -5.6], "r²SCAN+rVV10": [3.34, 3.34, -18.6, -12.4, -8.1], "optB88-vdW": [2.76, 2.76, -12.5, -7.4, -3.8], "RPBE": [2.37, 2.37, -8.3, -3.9, -0.8], "log10_prefactor": 16.9}]}, "the_precursor_alone": {"gases_given_off_less_taken_up_per_nm2": {"RuF5(g)": -12, "RuF4(g)": 12, "[RuF5]2(g)": -0.2}, "left_on_each_nm2": {"F*": 15}, "doubt": "On a real face they may stay, or react in another way.", "one_of_its_routes": "RuF5(g) → RuF4(g) + F*", "steps": [{"step": "RuF5(g) → RuF5*", "rev-vdW-DF2": [-4.43, 0.0, 1.9, 3.3, 3.7], "r²SCAN+rVV10": [-4.91, 0.0, 0.1, 2.0, 3.2], "optB88-vdW": [-4.51, 0.0, 1.5, 3.7], "RPBE": [-2.82, 0.0, 3.8, 3.7, 3.7]}, {"step": "RuF5* → RuF4* + F*", "values": "as above"}, {"step": "RuF4* → RuF4(g)", "rev-vdW-DF2": [4.07, 4.07, -24.4, -17.0, -11.8], "r²SCAN+rVV10": [4.28, 4.28, -26.6, -18.8, -13.4], "optB88-vdW": [4.19, 4.19, -25.6, -18.0, -12.7], "RPBE": [2.42, 2.42, -6.8, -2.5, 0.6], "log10_prefactor": 18.8}]}, "by_thermodynamics": {"RuF5": "none", "B2H6": {"reaction": "2 Ru(s) + B2H6(g) → 2 RuB(s) + 3 H2(g)", "electronic energy, and free energy at 200, 300 and 400 °C with each gas at 1 bar, in eV": {"rev-vdW-DF2": [-1.41, -2.73, -2.93, -3.14], "r²SCAN+rVV10": [-1.36, -2.68, -2.88, -3.09], "optB88-vdW": [-1.14, -2.46, -2.66, -2.87], "RPBE": [-1.03, -2.35, -2.55, -2.76]}}}}, "simulated_growth": {"about": "Simulated every 25 °C. Growth is the metal's atoms a nm² in the last cycle, and counts from 0.15. That deposit may then still be changing, by tenfold or more. What one reactant deposits otherwise is named at about that share, and etching is a net loss of the metal. Such rates assume an endless supply of gas. Self-limited growth needn't be saturated, since the cycle may clear the residues that stop a reactant by itself. A window is where growth is self-limited, the metal's share of the deposit is within 9 at.% of the film's, the precursor doesn't go on depositing with its residues, and no foreign solid is named. One is named only if it's favoured at the end of every dose (in unlimited growth, of the precursor's), among the elements and the incomplete set of compounds, nearly all binary, that were calculated. The face also has to hold over one atom a nm² of each of its foreign elements, even if only in whole ligands, so a solid may be favoured within a window too. Of several, the one that gains most for each of its atoms is named, though another may be more stable. Where the cycles swing, and no solid passes that test in all of them, one that passes it in over half of them is named. All four functionals put every checked deposition from a halide, a carbonyl or RuO4 too far uphill, by about half of its enthalpy's mean size, so a lack of growth, or etching, may be false even where they agree.", "doubt": "That rate is an upper bound, and the pressure can be several powers of ten off, so any etching, onset or end of growth there is unsure.", "rev-vdW-DF2": {"outcomes": {"50 °C": "no growth of Ru, with solid B favoured", "75 °C": "no growth of Ru, with solid Ru2B3 favoured", "100 °C": "self-limited growth, with solid Ru2B3 favoured", "125 °C": "self-limited growth, with solid RuB favoured", "150 to 650 °C": "self-limited growth"}, "°C": [100, 250, 350], "Ru from the precursor alone": [0, 0, 0, 0, 0, 0, 0], "at_75_°C_where_the_cycles_give_no_growth": {"most_limiting_step": "RuF* → Ru* + F*, in the dose and purge of B2H6. Made ten times faster both ways, it raises the growth a few cycles later from 0.076 to 0.72, the most of 19 tried that pile up no residue. It makes a bare adatom, which real growth may not need."}}, "r²SCAN+rVV10": {"outcomes": {"50 °C": "no growth of Ru, with solid Ru2B3 favoured", "75 to 100 °C": "self-limited growth, with solid Ru2B3 favoured", "125 °C": "self-limited growth, with solid RuB favoured", "150 to 650 °C": "self-limited growth"}, "°C": [100, 250, 350], "Ru in a cycle": [18, 15], "Ru from the precursor alone": [0, 0, 0, 0, 0, 0, 0], "where_the_layer_swings_from_cycle_to_cycle_so_that_the_last_ones'_mean_is_given": "75 °C", "at_50_°C_where_the_cycles_give_no_growth": {"most_limiting_step": "RuF* → Ru* + F*, in the dose and purge of B2H6. Made ten times faster both ways, it raises the growth a few cycles later from 0.018 to 0.18, the most of 14 tried that pile up no residue. It makes a bare adatom, which real growth may not need."}}, "optB88-vdW": {"outcomes": {"50 °C": "no growth of Ru, with solid B favoured", "75 to 100 °C": "self-limited growth, with solid Ru2B3 favoured", "125 to 150 °C": "self-limited growth, with solid RuB favoured", "175 to 650 °C": "self-limited growth"}, "°C": [100, 250, 350], "Ru in a cycle": [15, 15], "Ru from the precursor alone": [0, 0, 0, 0, 0, 0, 0], "at_50_°C_where_the_cycles_give_no_growth": {"most_limiting_step": "RuF* → Ru* + F*, in the dose and purge of B2H6. Made ten times faster both ways, it raises the growth a few cycles later from 0.011 to 0.11, the most of 16 tried that pile up no residue. It makes a bare adatom, which real growth may not need."}}, "RPBE": {"outcomes": {"50 to 200 °C": "no growth of Ru", "225 to 550 °C": "self-limited growth", "575 to 650 °C": "etching"}, "°C": [100, 250, 350], "Ru in a cycle": [0, 0, 0, 4.0], "Ru from the precursor alone": [0, 0, 0, 0, 0, 0, 0], "at_200_°C_where_the_cycles_give_no_growth": {"most_limiting_step": "B* + F* → BF*, in the dose and purge of RuF5. Its barrier on the bare face is 0.58 eV. Made ten times faster both ways, it raises the growth a few cycles later from 0.00055 to 1.3, the most of 20 tried that pile up no residue."}}, "rev-vdW-DF2, if every adsorbate crowds every other": {"50 °C": "no growth of Ru, with solid RuB2 favoured", "75 °C": "no growth of Ru, with solid RuB favoured", "100 °C": "no growth of Ru, with solid B favoured", "125 °C": "self-limited growth, with solid Ru2B3 favoured", "150 °C": "no growth of Ru, with solid B favoured", "175 °C": "self-limited growth", "200 °C": "no growth of Ru, with solid B favoured", "225 °C": "no growth of Ru, with solid Ru2B3 favoured", "250 to 550 °C": "self-limited growth", "575 to 650 °C": "no growth of Ru, with solid B favoured"}, "rev-vdW-DF2, if a metal atom can join or leave the film with one halogen, as at a kink": {"50 to 400 °C": "self-limited growth", "425 to 650 °C": "etching"}}, "one_simulated_cycle": {"about": "Only the largest amounts are given.", "doses": [{"dose": "RuF5", "gases_given_off_less_taken_up": {"RuF4(g)": 64, "[RuF5]2(g)": -30, "RuF5(g)": -8.9, "[RuF5]3(g)": -0.059}}, {"dose": "B2H6", "gases_given_off_less_taken_up": {"H2(g)": 43, "BF3(g)": 4.4, "BH3(g)": -1.2, "HF(g)": 0.85, "BH2F(g)": 0.39}}]}, "simulated_window_up_to_400_°C": {"RPBE": "225 to 400 °C", "rev-vdW-DF2, if every adsorbate crowds every other": "175 and 250 to 400 °C", "rev-vdW-DF2, if a metal atom can join or leave the film with one halogen, as at a kink": "50 to 400 °C", "solids_within_a_cycle": "The model keeps such atoms on top, for another dose to remove, so a real film may be less pure, or that solid.", "self-limited growth, without the window's other conditions": {"RPBE": "225 to 400 °C"}}}